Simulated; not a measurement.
{"formula": "BaZrGeO5", "space_group": "C2/c", "property": "infrared spectrum", "method": {"name": "r²SCAN, from the harmonic vibrations at Γ and the Born charges", "program": "dft", "known_error": "In our tests of r²SCAN on 200 measured infrared and Raman lines of 41 crystals, half of the frequencies were within 1.6% and nine in ten within 7%, soft ones worst, but no intensity was compared with a measurement."}, "notes": ["By symmetry, the optical modes are 9Ag + 12Bg, seen in Raman spectra alone; and 11Au + 13Bu, seen in infrared spectra alone.", "Only a few kinds of bond are examined in naming a mode's motion, so it may also stretch others.", "The lines are at their harmonic, transverse frequencies. Stability away from Γ wasn't calculated. Intensities are areas, averaged over directions and for a mole of the formula as it's written. A relative one has the largest as 100, and is null where symmetry forbids the line. Brackets give the direction of the field that is absorbed. Only the main shares of the kinetic energy are given.", "The remaining notes are on the crystal's structure and ground state.", "The gap in r²SCAN is typically 20 to 30% too narrow, by our tests."], "structure": {"cell": {"a": 7.156, "b": 9.597, "c": 7.636, "beta": 113.46}, "sites": [["Ba", "4e", 0, 0.332, 0.25], ["Zr", "4a", 0, 0, 0], ["Ge", "4e", 0, 0.687, 0.25], ["O", "4e", 0, 0.0661, 0.25], ["O", "8f", 0.0914, 0.207, 0.6117], ["O", "8f", 0.1903, 0.425, 0.9054]], "relaxed_in": "r²SCAN", "starting_structure": "a calculated one from the Alexandria database"}, "values": {"infrared_active_lines": 24, "strongest_line_cm-1": 498, "its_intensity_km_per_mol": 1664, "total_intensity_km_per_mol": 8141, "highest_polar_longitudinal_frequency_cm-1": 795, "lines": [{"frequency_cm-1": 46, "symmetry": "Bg", "relative_intensity": null, "raman_active": true, "kinetic_energy": "Ba 81%"}, {"frequency_cm-1": 46, "symmetry": "Bu (⊥ b)", "relative_intensity": 4, "raman_active": false, "kinetic_energy": "Ba 54%, O 21%, Zr 20%"}, {"frequency_cm-1": 78, "symmetry": "Bg", "relative_intensity": null, "raman_active": true, "kinetic_energy": "O 57%, Ge 24%, Ba 19%"}, {"frequency_cm-1": 116, "symmetry": "Bu (⊥ b)", "relative_intensity": 9, "raman_active": false, "kinetic_energy": "O 49%, Ba 38%"}, {"frequency_cm-1": 122, "symmetry": "Ag", "relative_intensity": null, "raman_active": true, "kinetic_energy": "Ba 79%"}, {"frequency_cm-1": 124, "symmetry": "Au (∥ b)", "relative_intensity": 0, "raman_active": false, "kinetic_energy": "Zr 54%, Ba 25%"}, {"frequency_cm-1": 128, "symmetry": "Bg", "relative_intensity": null, "raman_active": true, "kinetic_energy": "Ba 86%"}, {"frequency_cm-1": 139, "symmetry": "Bu (⊥ b)", "relative_intensity": 7, "raman_active": false, "kinetic_energy": "Zr 39%, O 36%, Ge 16%"}, {"frequency_cm-1": 168, "symmetry": "Bu (⊥ b)", "relative_intensity": 7, "raman_active": false, "kinetic_energy": "Zr 56%, Ge 22%"}, {"frequency_cm-1": 181, "symmetry": "Au (∥ b)", "relative_intensity": 3, "raman_active": false, "kinetic_energy": "O 38%, Ba 29%, Zr 27%"}, {"frequency_cm-1": 197, "symmetry": "Bg", "relative_intensity": null, "raman_active": true, "kinetic_energy": "O 60%, Ge 33%"}, {"frequency_cm-1": 197, "symmetry": "Ag", "relative_intensity": null, "raman_active": true, "kinetic_energy": "Ge 45%, O 36%, Ba 19%", "motion": "shifts GeO₄ groups"}, {"frequency_cm-1": 197, "symmetry": "Bu (⊥ b)", "relative_intensity": 10, "raman_active": false, "kinetic_energy": "O 46%, Ge 21%, Zr 19%"}, {"frequency_cm-1": 217, "symmetry": "Bu (⊥ b)", "relative_intensity": 39, "raman_active": false, "kinetic_energy": "Zr 64%, O 26%"}, {"frequency_cm-1": 219, "symmetry": "Bg", "relative_intensity": null, "raman_active": true, "kinetic_energy": "O 63%, Ge 33%"}, {"frequency_cm-1": 230, "symmetry": "Au (∥ b)", "relative_intensity": 7, "raman_active": false, "kinetic_energy": "O 65%, Zr 33%"}, {"frequency_cm-1": 240, "symmetry": "Bu (⊥ b)", "relative_intensity": 17, "raman_active": false, "kinetic_energy": "O 76%, Zr 22%"}, {"frequency_cm-1": 246, "symmetry": "Bg", "relative_intensity": null, "raman_active": true, "kinetic_energy": "O 65%, Ge 34%"}, {"frequency_cm-1": 251, "symmetry": "Ag", "relative_intensity": null, "raman_active": true, "kinetic_energy": "O 92%", "motion": "turns GeO₄ groups"}, {"frequency_cm-1": 256, "symmetry": "Au (∥ b)", "relative_intensity": 35, "raman_active": false, "kinetic_energy": "O 54%, Zr 37%"}, {"frequency_cm-1": 262, "symmetry": "Au (∥ b)", "relative_intensity": 12, "raman_active": false, "kinetic_energy": "Zr 51%, O 27%, Ge 22%"}, {"frequency_cm-1": 290, "symmetry": "Bu (⊥ b)", "relative_intensity": 3, "raman_active": false, "kinetic_energy": "O 90%", "motion": "turns GeO₄ groups"}, {"frequency_cm-1": 297, "symmetry": "Bg", "relative_intensity": null, "raman_active": true, "kinetic_energy": "O 97%", "motion": "turns GeO₄ groups"}, {"frequency_cm-1": 321, "symmetry": "Ag", "relative_intensity": null, "raman_active": true, "kinetic_energy": "O 98%", "motion": "bends GeO₄ groups"}, {"frequency_cm-1": 345, "symmetry": "Au (∥ b)", "relative_intensity": 19, "raman_active": false, "kinetic_energy": "O 85%", "motion": "bends GeO₄ groups"}, {"frequency_cm-1": 349, "symmetry": "Bu (⊥ b)", "relative_intensity": 32, "raman_active": false, "kinetic_energy": "O 69%, Ge 26%", "motion": "bends GeO₄ groups"}, {"frequency_cm-1": 365, "symmetry": "Ag", "relative_intensity": null, "raman_active": true, "kinetic_energy": "O 91%", "motion": "bends GeO₄ groups"}, {"frequency_cm-1": 383, "symmetry": "Au (∥ b)", "relative_intensity": 7, "raman_active": false, "kinetic_energy": "O 70%, Ge 21%", "motion": "bends GeO₄ groups"}, {"frequency_cm-1": 391, "symmetry": "Au (∥ b)", "relative_intensity": 3, "raman_active": false, "kinetic_energy": "O 90%", "motion": "bends GeO₄ groups"}, {"frequency_cm-1": 395, "symmetry": "Ag", "relative_intensity": null, "raman_active": true, "kinetic_energy": "O 92%", "motion": "bends GeO₄ groups"}, {"frequency_cm-1": 406, "symmetry": "Bu (⊥ b)", "relative_intensity": 27, "raman_active": false, "kinetic_energy": "O 67%, Ge 24%", "motion": "bends GeO₄ groups"}, {"frequency_cm-1": 408, "symmetry": "Bg", "relative_intensity": null, "raman_active": true, "kinetic_energy": "O 78%, Ge 21%", "motion": "bends GeO₄ groups"}, {"frequency_cm-1": 435, "symmetry": "Bg", "relative_intensity": null, "raman_active": true, "kinetic_energy": "O 90%", "motion": "bends GeO₄ groups"}, {"frequency_cm-1": 459, "symmetry": "Au (∥ b)", "relative_intensity": 8, "raman_active": false, "kinetic_energy": "O 59%, Zr 41%"}, {"frequency_cm-1": 466, "symmetry": "Ag", "relative_intensity": null, "raman_active": true, "kinetic_energy": "O 95%"}, {"frequency_cm-1": 498, "symmetry": "Bu (⊥ b)", "relative_intensity": 100, "raman_active": false, "kinetic_energy": "O 95%", "motion": "stretches Zr–O"}, {"frequency_cm-1": 652, "symmetry": "Bu (⊥ b)", "relative_intensity": 55, "raman_active": false, "kinetic_energy": "O 84%, Ge 16%", "motion": "stretches Ge–O antisymmetrically"}, {"frequency_cm-1": 667, "symmetry": "Bg", "relative_intensity": null, "raman_active": true, "kinetic_energy": "O 90%", "motion": "stretches Ge–O antisymmetrically"}, {"frequency_cm-1": 671, "symmetry": "Au (∥ b)", "relative_intensity": 56, "raman_active": false, "kinetic_energy": "O 82%, Ge 17%", "motion": "stretches Ge–O antisymmetrically"}, {"frequency_cm-1": 678, "symmetry": "Bg", "relative_intensity": null, "raman_active": true, "kinetic_energy": "O 86%", "motion": "stretches Ge–O antisymmetrically"}, {"frequency_cm-1": 679, "symmetry": "Bu (⊥ b)", "relative_intensity": 29, "raman_active": false, "kinetic_energy": "O 85%", "motion": "stretches Ge–O antisymmetrically"}, {"frequency_cm-1": 694, "symmetry": "Ag", "relative_intensity": null, "raman_active": true, "kinetic_energy": "O 86%", "motion": "stretches Ge–O antisymmetrically"}, {"frequency_cm-1": 769, "symmetry": "Au (∥ b)", "relative_intensity": 0, "raman_active": false, "kinetic_energy": "O 99%", "motion": "stretches Ge–O symmetrically"}, {"frequency_cm-1": 794, "symmetry": "Ag", "relative_intensity": null, "raman_active": true, "kinetic_energy": "O 100%", "motion": "stretches Ge–O symmetrically"}, {"frequency_cm-1": 844, "symmetry": "Bg", "relative_intensity": null, "raman_active": true, "kinetic_energy": "O 95%", "motion": "stretches Zr–O"}]}, "ground_state": {"method": "r²SCAN", "program": "dft", "energy_above_hull_meV_per_atom": 13, "magnetic_order": "none"}, "notes_on_the_results": {"notes": ["The Born charges, as means over directions and each element's atoms, are 2.67 for Ba, 5.72 for Zr, 3.55 for Ge and −2.39 for O. A line's dipole needn't follow from the mean Born charges, since their principal values run from 4.62 to 6.95 for Zr and from −5.33 to −1.25 for O."]}, "run_times": {"this_property": ["r²SCAN DFPT Γ-point phonons, permittivity and Born charges with their ground state (16 atoms, 45 k-points, further k-points of its own for the field's response): 39 s on 16 vCPUs (AMD EPYC)."]}}